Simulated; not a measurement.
{"material": "amorphous ZnSnO₃", "defect": "Sn vacancy", "method": "These results are calculated by density functional theory, in the hybrid HSE06 unless a key names another functional. The film is modelled by 6 periodic cells, with no surface, which were chosen from 8 for a low energy and a wide gap. First the learned potential PET-MAD-S 1.6 quenched them from the melt at about 60 K/ps, with springs to keep hot anions from pairing. r²SCAN then aged each by keeping whichever of over 100 local disturbances lowered it, and r²SCAN+rVV10 relaxed it to zero stress. Plain r²SCAN then relaxed its atoms once more. Each site is a random Sn atom of a cell. The film only relaxes about the defect, and isn't melted or annealed with it. The search can move the defect by a bond or more, and to another place at each charge. Our plane-wave PAW DFT code relaxed each charge at fixed volume and spin, first in r²SCAN (500 eV) from distorted starts and from the neighbouring charges' structures, and then in HSE06 (450 eV) from the best of those, at the k-point (¼, ¼, ¼), with Γ too for the band edges. Spin–orbit coupling and zero-point motion are left out. Charged cells have Kumagai and Oba's correction, and vertical levels that of Gake et al., both in our own code, with the film's dielectric constants from perturbation theory in r²SCAN, at Γ in one to three of its cells.", "known_error": "In our tests, mostly on vacancies, H and main-group guests in oxides and nitrides, a site's thermodynamic level in HSE06 moved by 0.05 eV in VASP at the same structures (root mean square), by 0.2 in a cell four times as large, and by 0.2 with 60% more starts, which moved a mean of six sites by 0.1. Most hardly moved, and a few by 1 eV or more. Those starts moved HSE06's vertical levels by 0.4 eV, and formation energies in both HSE06 and r²SCAN by 0.2, apart from two sites in Si₃N₄. Where we compared them, HSE06's gaps of such cells lay from about 1.5 eV under measured ones (SiO₂ and AlN) to about 1 over (Nb₂O₅), so whether a level near an edge is in a real film's gap isn't settled.", "check_against_measurements": "In HSE06, eleven vertical levels in amorphous oxides were 0.9 eV from measured absorption, photoemission and detrapping energies (root mean square), which misses our bar of 0.6, though an absorption also has the attraction that these leave out. The error in a change was 1.2 eV, against 2.1 for predicting none. HSE06's thermodynamic levels in two silicate glasses failed against redox potentials in melts: under 80% of pairs were in order, and changes were worse than predicting none. A melt compensates each charge and these cells don't, and the errors follow the defect's charge, by about 1 eV for each unit.", "definitions": "A level is the Fermi level at which two relaxed charges are equal in energy, whatever barrier lies between them. A vertical level keeps the atoms of its first charge, and has no attraction between electron and hole. Each method's edges are its own highest filled and lowest empty levels of the same cell with nothing added. They can be tail states, and they and the film's own traps can lie on the miscoordinated atoms that a fast quench leaves. U is the level at which a charge gains an electron less that at which it loses one. It is given only at sites where every carrier is on or beside the defect, so its mean needn't be the difference of the mean levels. A carrier counts as spread if under about half of it lies in a sphere of 15 atoms' volume. So small a cell can't hold a shallow, hydrogen-like state. A state with no unpaired electron is spin-restricted. Each method has its own state of each charge, which is the lowest that it found, except that one with a spread carrier has to be 0.7 eV lower to count, and one with a carrier trapped elsewhere 0.5 eV. Charges that weren't tried can be lower, as the film itself can trap further carriers. A bond is any contact within 0.45 Å of the covalent radii's sum that no third atom bridges at over 80°. Formation energies have the Fermi level at the method's own valence edge, and exchange atoms with grey Sn. They leave out what the glass itself gained, where undoing the defect shows a gain. An atom's spin or share is that in its Voronoi cell.", "charges_tried": ["−2", "−3", "−4"], "site": "2 of 6", "place_angstrom": [5.4, 8.87, 5.83], "bonds_of_the_Sn_that_was_there_in_r2scan": "O at 1.96, O at 1.99, O at 2.01, O at 2.04, O at 2.09 Å", "the_host_cells_atoms_by_number_of_bonds_in_r2scan": {"O": {"3": 45, "4": 18}, "Sn": {"5": 6, "6": 15}, "Zn": {"3": 1, "4": 16, "5": 4}}, "structure_before_relaxing_made_from_the_r2scan_host": {"lattice_angstrom": [[10.832, 0.157, 0.045], [0.161, 10.828, 0.126], [0.05, 0.124, 10.786]], "positions_angstrom": {"O1": [7.28, -0.57, 0.47], "O2": [10.28, 3.53, 4.04], "O3": [2.62, 6.85, 2.33], "O4": [10.74, 2.54, 8.62], "O5": [5.34, 1.03, 0.39], "O6": [4.28, 2.23, 5.21], "O7": [0.46, 10.65, 7.97], "O8": [9.92, 6.3, 5.51], "O9": [4.39, 8.04, 4.31], "O10": [1.92, 6.47, 4.87], "O11": [2.83, 9.47, 8.55], "O12": [0.17, 2.83, 1.3], "O13": [7.66, 4.17, 1.11], "O14": [9.12, 6.74, 0.62], "O15": [7.57, 5.59, 3.53], "O16": [1.75, 1.35, 4.8], "O17": [0.41, 8.41, 3.28], "O18": [4.75, 5.29, 4.32], "O19": [4.87, 3.87, 10.19], "O20": [6.71, 4.65, 6.32], "O21": [9.94, 0.94, 10.78], "O22": [2.7, 4.18, 1.03], "O23": [7.06, 5.13, 9.09], "O24": [1.08, 6.51, 10.76], "O25": [10.76, 5.83, 2.49], "O26": [5.93, 1.9, 8.03], "O27": [9.7, 0.95, 5.51], "O28": [4.84, 3.27, 2.33], "O29": [9.82, 4.44, -0.44], "O30": [8.26, 7.7, 7.91], "O31": [2.02, 3.95, 3.64], "O32": [3.64, 6.99, 9.78], "O33": [3.99, 10.4, 5.9], "O34": [1.18, 4.23, 6.24], "O35": [2.93, 9.92, 3.08], "O36": [1.48, 7.09, 7.54], "O37": [-1.18, 8.91, 6.09], "O38": [4.21, 9.32, 0.66], "O39": [2.71, 1.56, 2.23], "O40": [9.89, 5.79, 8.17], "O41": [9.67, 9.1, 1.05], "O42": [6.54, 8.41, 2.37], "O43": [10.62, 8.41, 9.11], "O44": [4.95, 7.73, 7.36], "O45": [5.39, 0.21, 3.29], "O46": [6.78, 7.31, 10.35], "O47": [8.55, 10.86, 8.56], "O48": [5.07, 6.04, 1.7], "O49": [1.81, 4.07, 9.32], "O50": [3.94, 4.8, 7.3], "O51": [1.45, 9.39, 5.44], "O52": [8.63, 10.2, 3.62], "O53": [1.51, 9.02, 11.17], "O54": [6.7, 10.35, 6.12], "O55": [0.16, 11.2, 2.95], "O56": [2.75, 1.19, 10.45], "O57": [2.77, 1.43, 7.46], "O58": [6.71, 7.42, 5.26], "O59": [8.24, 1.8, 1.86], "O60": [7.07, 2.43, 4.32], "O61": [7.81, 2.42, 9.65], "O62": [5.51, -0.72, 8.87], "O63": [8.64, 2.92, 6.92], "Sn64": [10.45, 10.08, 4.61], "Sn65": [9.1, 2.76, 0.29], "Sn66": [3.53, 0.73, 3.95], "Sn67": [3.55, 4.93, 2.71], "Sn68": [5.7, 10.12, 1.67], "Sn69": [0.89, 2.21, 3.1], "Sn70": [9.3, 10.88, 1.84], "Sn71": [7.09, 3.52, 8.0], "Sn72": [5.95, 6.79, 3.45], "Sn73": [2.37, 8.17, 3.92], "Sn74": [1.81, 7.9, 9.37], "Sn75": [9.7, 1.3, 7.5], "Sn76": [2.15, 10.49, 6.96], "Sn77": [0.85, 4.44, 0.28], "Sn78": [6.75, 0.69, 9.56], "Sn79": [0.47, 5.12, 4.43], "Sn80": [0.2, 7.51, 1.44], "Sn81": [3.96, 2.6, 11.47], "Sn82": [10.29, 7.51, 7.21], "Sn83": [8.54, 6.44, 9.51], "Zn84": [8.84, 2.72, 4.95], "Zn85": [5.46, 8.07, 9.18], "Zn86": [2.52, 2.88, 5.98], "Zn87": [5.37, 5.97, 6.77], "Zn88": [6.1, 5.05, 0.19], "Zn89": [3.61, 4.97, 9.21], "Zn90": [3.83, 7.4, 0.88], "Zn91": [5.63, 3.63, 4.93], "Zn92": [4.76, 1.12, 6.81], "Zn93": [10.32, 10.14, 9.84], "Zn94": [1.72, 2.03, 9.06], "Zn95": [7.82, 8.21, 0.88], "Zn96": [8.82, 5.42, 2.09], "Zn97": [2.51, 5.79, 6.59], "Zn98": [2.32, 10.43, 1.28], "Zn99": [7.88, -1.35, 7.1], "Zn100": [8.05, 5.95, 5.42], "Zn101": [3.93, 10.55, 9.74], "Zn102": [11.06, 4.34, 8.01], "Zn103": [6.79, 3.03, 2.44], "Zn104": [7.26, 11.3, 4.49]}}, "gap_in_hse06_ev": 2.52, "gap_in_r2scan_ev": 1.28, "levels": [{"charges": "−2/−3", "above_valence_edge_in_hse06_ev": 2.24, "below_conduction_edge_in_hse06_ev": 0.28, "above_valence_edge_in_r2scan_ev": 1.19}, {"charges": "−3/−4", "above_valence_edge_in_hse06_ev": 2.01, "below_conduction_edge_in_hse06_ev": 0.5, "above_valence_edge_in_r2scan_ev": 1.09}, {"charges": "−2/−4", "above_valence_edge_in_hse06_ev": 2.12, "below_conduction_edge_in_hse06_ev": 0.39, "above_valence_edge_in_r2scan_ev": 1.14}], "vertical_levels": [{"from_charge": "−3", "to_charge": "−4", "above_valence_edge_in_hse06_ev": 3.99, "below_conduction_edge_in_hse06_ev": -1.47, "notes_on_hse06": ["Here it lies within the conduction band."]}, {"from_charge": "−4", "to_charge": "−3", "above_valence_edge_in_hse06_ev": 0.83, "below_conduction_edge_in_hse06_ev": 1.68}], "u_by_charge_in_hse06_ev": {"−3": -0.23}, "states_in_hse06": [{"charge": "−2", "unpaired_electrons": 0, "carriers": "on or beside the defect", "lowest_of_the_charges_tried_at_fermi_levels": "below 2.12 eV", "formation_energy_in_r2scan_ev": 9.17, "correction_included_in_hse06_ev": 1.16, "new_bonds_between_anions": ["O32–O44 at 1.46 Å"], "other_minima": [{"uncorrected_energy_over_this_in_hse06_ev": 0.98, "unpaired_electrons": 2, "carriers": "some trapped elsewhere in the film"}, {"uncorrected_energy_over_this_in_hse06_ev": 1.99, "unpaired_electrons": 0}], "unpaired_electrons_tried_in_either_method": [0, 2], "starts": {"HSE06": 3, "r²SCAN": 23}, "largest_force_ev_per_angstrom": 0.032, "relaxed_positions_of_atoms_that_moved_over_0.15_angstrom": {"O4": [10.61, 2.45, 8.51], "O5": [5.13, 0.89, 0.3], "O7": [0.4, 10.52, 7.82], "O8": [9.88, 6.14, 5.6], "O15": [7.57, 5.92, 3.61], "O17": [0.54, 8.5, 3.16], "O20": [6.66, 4.65, 6.48], "O23": [7.15, 5.11, 9.24], "O28": [4.88, 3.29, 2.17], "O32": [3.56, 6.83, 9.51], "O35": [3.2, 9.91, 2.87], "O36": [1.42, 7.23, 7.47], "O37": [-1.23, 8.76, 5.88], "O38": [4.54, 9.04, 0.35], "O40": [10.03, 5.82, 8.26], "O44": [4.57, 7.3, 8.56], "O45": [5.44, 0.39, 3.17], "O46": [7.08, 7.49, 10.38], "O47": [8.54, 10.87, 8.72], "O50": [3.94, 4.95, 7.16], "O51": [1.51, 9.47, 5.31], "O54": [6.98, 10.59, 6.15], "O55": [0.3, 11.19, 2.8], "O56": [2.57, 1.13, 10.55], "O57": [2.6, 1.47, 7.53], "O58": [6.53, 7.27, 5.7], "O61": [7.71, 2.48, 9.81], "O62": [5.44, -0.54, 8.72], "Sn72": [5.86, 6.94, 3.72], "Sn74": [1.69, 7.99, 9.32], "Sn75": [9.59, 1.14, 7.42], "Zn85": [5.81, 8.49, 9.46], "Zn87": [5.37, 6.21, 6.89], "Zn88": [6.08, 4.87, 0.27], "Zn89": [3.59, 4.63, 9.0], "Zn91": [5.61, 3.63, 5.1], "Zn92": [5.24, 0.52, 6.8], "Zn93": [10.05, 10.12, 9.8], "Zn94": [1.52, 1.88, 9.09], "Zn95": [7.89, 8.2, 1.09], "Zn98": [1.94, 10.58, 1.45], "Zn99": [7.4, -1.97, 6.33], "Zn100": [7.98, 5.89, 5.54], "Zn102": [10.99, 4.23, 7.9]}}, {"charge": "−3", "unpaired_electrons": 1, "carriers": "on or beside the defect", "formation_energy_in_r2scan_ev": 10.36, "correction_included_in_hse06_ev": 2.07, "atoms_with_most_spin": [{"atom": "O44", "spin": 0.92, "from_where_the_vacancy_was_made_angstrom": 2.1, "bonds": "Zn at 1.92, Zn at 1.93 Å"}], "other_minima": [{"uncorrected_energy_over_this_in_hse06_ev": 0.54, "unpaired_electrons": 1}], "unpaired_electrons_tried_in_either_method": [1], "starts": {"HSE06": 3, "r²SCAN": 14}, "largest_force_ev_per_angstrom": 0.029, "relaxed_positions_of_atoms_that_moved_over_0.15_angstrom": {"O5": [5.21, 0.96, 0.33], "O7": [0.42, 10.56, 7.85], "O8": [9.91, 6.17, 5.61], "O25": [10.67, 5.93, 2.58], "O35": [3.08, 9.94, 2.99], "O37": [-1.2, 8.76, 5.91], "O38": [4.46, 9.13, 0.47], "O44": [4.89, 7.73, 7.56], "O45": [5.42, 0.36, 3.19], "O50": [3.99, 4.98, 7.27], "O54": [7.0, 10.55, 6.15], "O55": [0.29, 11.19, 2.82], "O56": [2.61, 1.2, 10.55], "O57": [2.6, 1.48, 7.53], "O58": [6.72, 7.26, 5.48], "O62": [5.42, -0.61, 8.78], "Sn72": [5.91, 6.92, 3.59], "Sn75": [9.62, 1.18, 7.44], "Zn85": [5.46, 8.23, 9.32], "Zn87": [5.4, 6.14, 6.59], "Zn92": [5.26, 0.32, 6.89], "Zn93": [10.15, 10.14, 9.76], "Zn98": [1.97, 10.59, 1.47], "Zn99": [7.44, -2.03, 6.26]}}, {"charge": "−4", "unpaired_electrons": 0, "lowest_of_the_charges_tried_at_fermi_levels": "above 2.12 eV", "formation_energy_in_r2scan_ev": 11.45, "correction_included_in_hse06_ev": 3.01, "other_minima": [{"uncorrected_energy_over_this_in_hse06_ev": 0.08, "unpaired_electrons": 0}], "unpaired_electrons_tried_in_either_method": [0], "starts": {"HSE06": 2, "r²SCAN": 10}, "largest_force_ev_per_angstrom": 0.044, "relaxed_positions_of_atoms_that_moved_over_0.15_angstrom": {"O2": [10.41, 3.55, 4.14], "O4": [10.47, 2.51, 8.86], "O8": [10.03, 6.17, 5.55], "O9": [4.45, 8.0, 4.07], "O10": [2.07, 6.46, 4.98], "O12": [0.29, 2.73, 1.37], "O13": [7.58, 4.1, 1.0], "O14": [8.8, 6.72, 0.31], "O15": [7.63, 5.75, 3.29], "O17": [0.54, 8.39, 3.36], "O19": [4.71, 3.79, 10.18], "O21": [10.11, 0.76, 10.82], "O23": [6.82, 5.08, 9.04], "O25": [10.74, 5.79, 2.22], "O29": [9.86, 4.4, -0.26], "O30": [8.21, 7.74, 7.73], "O34": [1.19, 3.98, 6.52], "O36": [1.36, 6.92, 7.64], "O37": [-1.19, 8.73, 5.91], "O39": [2.81, 1.62, 2.38], "O40": [9.68, 5.76, 8.21], "O41": [9.68, 8.92, 1.21], "O44": [4.56, 7.47, 7.16], "O45": [5.41, 0.36, 3.2], "O46": [6.55, 7.58, 10.05], "O49": [1.71, 4.04, 9.51], "O54": [7.0, 10.59, 6.12], "O56": [2.65, 1.18, 10.6], "O57": [2.68, 1.49, 7.71], "O58": [6.87, 7.27, 5.3], "O59": [8.36, 1.73, 1.69], "O60": [7.19, 2.47, 4.17], "O62": [5.36, -0.59, 8.75], "Sn65": [9.29, 2.58, 0.09], "Sn66": [3.59, 0.74, 4.12], "Sn73": [2.51, 8.19, 4.0], "Sn76": [2.2, 10.65, 6.92], "Sn77": [0.8, 4.53, 0.53], "Sn79": [0.73, 4.93, 4.86], "Sn80": [0.41, 7.53, 1.55], "Sn83": [8.15, 6.53, 9.3], "Zn85": [5.15, 8.08, 8.84], "Zn86": [3.02, 3.09, 6.54], "Zn87": [5.58, 6.1, 6.46], "Zn88": [5.96, 4.84, 0.26], "Zn92": [5.26, 0.34, 6.87], "Zn93": [10.16, 10.13, 9.71], "Zn94": [1.55, 2.03, 9.2], "Zn95": [7.72, 8.23, 0.72], "Zn96": [8.78, 5.42, 1.76], "Zn97": [2.99, 6.39, 6.73], "Zn99": [7.43, -1.99, 6.11], "Zn100": [8.2, 5.84, 5.14], "Zn102": [11.02, 4.39, 8.24], "Zn103": [6.88, 2.94, 2.32]}}]}